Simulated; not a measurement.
{"material": "amorphous AlNbO₄ on monolayer WSe₂", "family": "amorphous insulators on monolayer channels", "design": {"channel": "WSe2", "host": "Nb", "guest": "Al", "share": 0.5, "nitrogen": 0}, "what": "one periodic stack of amorphous AlNbO₄ and monolayer WSe₂, with two interfaces", "formula": "Al21Nb21W12H8O88Se24", "method": "A stack is periodic, with one perfect trigonal prismatic sheet of 12 formula units between the two faces of a film of the insulator. The film was melted and quenched alone by the learned potential PET-MAD, with every mass set to 25 u, and four hydrogens on each face, which extra anions balance (two H₂O in an oxide). Restraints kept it within 21 Å, the anions apart, and each hydrogen on an anion near its face. That potential, with D3's dispersion, laid the sheet on the film and set the stack's height. Then r²SCAN+rVV10 relaxed its atoms for up to about eight steps at Γ, and r²SCAN at one other k-point lined up the sheet and the film's middle by the potentials at their atoms. The insulator's edges are medians over 6 cells of the glass alone, which PET-MAD quenched and r²SCAN relaxed. They are from PBE0 with 1/ε∞ of exact exchange, in one snapshot of PET-MAD's zero-point and 300 K vibrations. The sheet is cut from the 2H crystal, as r²SCAN+rVV10 relaxes that. Its edges are the free sheet's in HSE06, each moved as spin–orbit coupling moves r²SCAN's. The code is our DFT code, but for the crystal, the spin–orbit shifts and the glass's ε∞, which are VASP's.", "check_against_measurements": {"summary": "This method failed its check, against 20 barriers for holes by photoemission on MoS₂ and WS₂ of one or more layers. A change of insulator was 1.31 eV off (root mean square), where 0.5 was allowed and predicting no change gives 1.28. The values were 1.0 eV off, and the worst, one each of TiO₂ and ZnO, 2.5 eV. Three changes of channel on silica were 0.95 eV off, against 0.57. Six conduction edges by internal photoemission were from 0.4 eV too low to 1.4 eV too high. These figures are from before hydrogen was tethered to the anions in the melt. The channel's gap, which the barrier for electrons subtracts, is unchecked, as are the density, the permittivity and the bonds.", "properties": {}}, "caveats": ["The barriers rest on the dipoles of the film's faces, which the potential and the assumed amount of hydrogen set, and the standard errors leave that out. The potential feels no long-range field, and nothing keeps a film unpolarised. So a stack's barriers are for the film's middle, between faces whose own can differ by 2 eV. An insulator that is grown on a sheet may meet it quite differently, and its screening of the sheet's gap isn't included.", "A stack has a gap if r²SCAN gives it over 0.3 eV at its one k-point. The others are averaged in, and the mean is unsound if they are the majority.", "By our own rule, a cell is partly crystallised if its cations' strongest Bragg peak is over half a perfect crystal's. Glassy ones have 0.15 to 0.4 of it, and some lie between.", "The hybrid's gaps of these glasses can miss those of real films by about 2 eV either way. Silica's is 9.9 eV against a measured 8.9 (Afanas'ev and Stesmans, 2000).", "The quick quench leaves defects in some films, such as molecules of water, or silicon with under four anions."], "this_stack": {"electron_barrier_ev": 0.178, "hole_barrier_ev": 3.929, "r2scan_gap_at_one_k_point_ev": 1.403}, "mean_of_all_stacks": {"electron_barrier_ev": 0.143, "hole_barrier_ev": 3.961, "percent_with_a_gap": 93.75}, "partly_crystallised": false, "strongest_bragg_peak_of_the_cations": 0.188, "closest_pair_across_without_hydrogen": {"atoms": "Se–O", "angstrom": 2.98}, "hydrogens_on_no_anion": 0, "oxygens_with_two_or_more_hydrogens": 0, "quench_ps": 14.4, "structure_from_learned_potential": {"lattice_angstrom": [[11.424, 0.0, 0.0], [-5.712, 9.894, 0.0], [0.0, 0.0, 26.471]], "sites_fractional": [["W", 0.1664, 0.67, 0.0659], ["Se", 0.8329, 0.3359, 0.0045], ["Se", 0.8314, 0.3368, 0.1286], ["W", 0.3327, 0.0022, 0.0651], ["Se", 0.0007, 0.6699, 0.0026], ["Se", 0.9997, 0.6702, 0.1285], ["W", 0.1659, 0.1694, 0.0657], ["Se", 0.8344, 0.8378, 0.0019], ["Se", 0.833, 0.8357, 0.128], ["W", 0.3329, 0.503, 0.0656], ["Se", 0.9997, 0.1703, 0.0032], ["Se", 0.9995, 0.1686, 0.1294], ["W", 0.5, 0.8364, 0.0653], ["Se", 0.1646, 0.5015, 0.004], ["Se", 0.1669, 0.5036, 0.1289], ["W", 0.4996, 0.3363, 0.0648], ["Se", 0.1667, 0.0035, 0.0023], ["Se", 0.1667, 0.0029, 0.1282], ["W", 0.6671, 0.6713, 0.0644], ["Se", 0.3323, 0.3362, 0.0025], ["Se", 0.3336, 0.3365, 0.1279], ["W", 0.8331, 0.0028, 0.0657], ["Se", 0.4985, 0.6693, 0.0021], ["Se", 0.5007, 0.6699, 0.1279], ["W", 0.6653, 0.1678, 0.0657], ["Se", 0.3325, 0.8351, 0.0024], ["Se", 0.3337, 0.8367, 0.1283], ["W", 0.834, 0.5049, 0.0654], ["Se", 0.5, 0.1691, 0.0023], ["Se", 0.4991, 0.1693, 0.1276], ["W", 0.0002, 0.8366, 0.0653], ["Se", 0.6674, 0.5034, 0.0019], ["Se", 0.6668, 0.5051, 0.1264], ["W", 0.9995, 0.3355, 0.0668], ["Se", 0.6668, 0.0027, 0.0025], ["Se", 0.6661, 0.0022, 0.1286], ["O", 0.7658, 0.8096, 0.4928], ["O", 0.0232, 0.5265, 0.6895], ["Nb", 0.98, 0.798, 0.3888], ["Nb", 0.5584, 0.8974, 0.731], ["O", 0.0479, 0.9339, 0.6646], ["Al", 0.2509, 0.9043, 0.3078], ["Al", 0.1164, 0.5257, 0.5204], ["O", 0.7643, 0.6904, 0.384], ["O", 0.3581, 0.3257, 0.5422], ["Al", 0.484, 0.2233, 0.336], ["O", 0.8561, 0.2375, 0.5205], ["O", 0.8745, 0.7782, 0.8191], ["O", 0.1557, 0.1997, 0.4657], ["O", 0.9293, 0.3579, 0.3193], ["O", 0.7297, 0.8863, 0.3352], ["Al", 0.8905, 0.2492, 0.4532], ["O", 0.139, 0.8428, 0.3602], ["Nb", 0.8131, 0.8918, 0.7744], ["O", 0.7289, 0.5255, 0.4736], ["O", 0.814, 0.7875, 0.7214], ["Nb", 0.0674, 0.4341, 0.7344], ["Nb", 0.9735, 0.6942, 0.8075], ["O", 0.6564, 0.6205, 0.2797], ["O", 0.8127, 0.8626, 0.6153], ["O", 0.8586, 0.6382, 0.6534], ["O", 0.9252, 0.8142, 0.3149], ["O", 0.294, 0.6162, 0.5277], ["O", 0.85, 0.3659, 0.4189], ["Nb", 0.6851, 0.493, 0.4065], ["O", 0.224, 0.3435, 0.3638], ["O", 0.9086, 0.3394, 0.8873], ["Nb", 0.6973, 0.28, 0.7533], ["Nb", 0.3212, 0.8827, 0.6017], ["O", 0.0541, 0.221, 0.7222], ["O", 0.1928, 0.8219, 0.552], ["O", 0.2689, 0.0303, 0.7372], ["O", 0.3859, 0.8574, 0.7487], ["O", 0.7875, 0.0088, 0.7226], ["Nb", 0.4242, 0.63, 0.4835], ["O", 0.8191, 0.5134, 0.2338], ["Nb", 0.9102, 0.3016, 0.5848], ["O", 0.1763, 0.8431, 0.8082], ["O", 0.7268, 0.9592, 0.5477], ["O", 0.1011, 0.3217, 0.5512], ["O", 0.5942, 0.2924, 0.3908], ["O", 0.2464, 0.2545, 0.8001], ["O", 0.3951, 0.1288, 0.8294], ["O", 0.1576, 0.1665, 0.6168], ["Al", 0.7383, 0.6471, 0.5157], ["O", 0.5678, 0.9, 0.6611], ["O", 0.6283, 0.2632, 0.2948], ["O", 0.2992, 0.7792, 0.2999], ["O", 0.7498, 0.4097, 0.693], ["Nb", 0.0693, 0.4849, 0.8534], ["Nb", 0.4784, 0.4735, 0.5856], ["Nb", 0.7651, 0.298, 0.3471], ["Al", 0.1619, 0.3372, 0.4283], ["O", 0.9576, 0.9734, 0.4023], ["O", 0.1177, 0.5711, 0.7836], ["O", 0.5409, 0.3133, 0.7559], ["O", 0.4679, 0.3641, 0.3169], ["O", 0.3025, 0.709, 0.6311], ["O", 0.0673, 0.8775, 0.4588], ["Al", 0.0525, 0.7651, 0.5108], ["O", 0.9678, 0.1407, 0.3126], ["O", 0.061, 0.6241, 0.4859], ["O", 0.0464, 0.744, 0.7355], ["O", 0.9594, 0.0425, 0.8039], ["O", 0.0019, 0.6146, 0.8649], ["O", 0.7808, 0.1338, 0.6299], ["O", 0.8686, 0.2851, 0.7306], ["Al", 0.6963, 0.9191, 0.4829], ["Nb", 0.3577, 0.2021, 0.7701], ["Al", 0.0665, 0.3158, 0.3299], ["O", 0.6053, 0.1025, 0.7365], ["O", 0.2536, 0.8871, 0.6699], ["O", 0.5375, 0.5815, 0.5178], ["O", 0.536, 0.361, 0.2187], ["Al", 0.0415, 0.0207, 0.4613], ["Nb", 0.8503, 0.0479, 0.365], ["O", 0.2329, 0.4667, 0.7044], ["Al", 0.9145, 0.5861, 0.7082], ["O", 0.7119, 0.2663, 0.8227], ["O", 0.2122, 0.5418, 0.8894], ["O", 0.0209, 0.4863, 0.5759], ["O", 0.7625, 0.4866, 0.3359], ["Nb", 0.226, 0.0548, 0.6624], ["O", 0.9085, 0.7485, 0.5411], ["O", 0.8522, 0.5328, 0.7724], ["Al", 0.6528, 0.9782, 0.6034], ["O", 0.0178, 0.2901, 0.6439], ["Al", 0.7478, 0.7468, 0.3236], ["O", 0.522, 0.4851, 0.4052], ["Al", 0.8837, 0.1637, 0.6881], ["O", 0.0543, 0.3394, 0.8067], ["Al", 0.8772, 0.8042, 0.6598], ["Al", 0.4028, 0.4473, 0.355], ["O", 0.1701, 0.4644, 0.2895], ["Nb", 0.2654, 0.6169, 0.3282], ["O", 0.5193, 0.6462, 0.6136], ["Al", 0.8541, 0.8918, 0.5526], ["Al", 0.0128, 0.5275, 0.4274], ["O", 0.1352, 0.882, 0.2592], ["O", 0.5283, 0.3765, 0.6329], ["O", 0.9358, 0.6242, 0.4065], ["Nb", 0.6588, 0.4593, 0.2722], ["O", 0.3237, 0.0597, 0.6045], ["O", 0.9946, 0.2471, 0.3983], ["O", 0.3171, 0.4304, 0.6275], ["O", 0.4795, 0.6941, 0.7177], ["O", 0.7587, 0.3423, 0.5919], ["O", 0.5307, 0.8065, 0.4607], ["O", 0.3645, 0.0647, 0.3245], ["O", 0.3167, 0.4919, 0.4421], ["O", 0.7278, 0.1219, 0.3583], ["O", 0.4945, 0.9532, 0.5773], ["O", 0.286, 0.2303, 0.6977], ["O", 0.6383, 0.8549, 0.791], ["O", 0.0118, 0.0267, 0.5283], ["Al", 0.2294, 0.8552, 0.74], ["O", 0.4214, 0.6075, 0.3401], ["Nb", 0.1677, 0.2125, 0.5473], ["Nb", 0.7179, 0.4529, 0.6268], ["O", 0.0651, 0.411, 0.466], ["O", 0.1506, 0.5754, 0.3839], ["Al", 0.0772, 0.2054, 0.7878], ["Nb", 0.3809, 0.6196, 0.6603], ["O", 0.6808, 0.5515, 0.5743], ["O", 0.798, 0.0613, 0.4445], ["Al", 0.1795, 0.2981, 0.6678], ["H", 0.9978, 0.8469, 0.2883], ["H", 0.9067, 0.5459, 0.2488], ["H", 0.1591, 0.9367, 0.2293], ["H", 0.4687, 0.267, 0.2218], ["H", 0.2358, 0.8865, 0.8363], ["H", 0.4839, 0.1437, 0.8376], ["H", 0.8839, 0.3431, 0.922], ["H", 0.7817, 0.292, 0.8499]]}, "structure_after_r2scan": {"lattice_angstrom": [[11.424, 0.0, 0.0], [-5.712, 9.894, 0.0], [0.0, 0.0, 26.471]], "sites_fractional": [["W", 0.152, 0.6873, 0.0656], ["Se", 0.819, 0.3538, 0.0034], ["Se", 0.8175, 0.3538, 0.1285], ["W", 0.3187, 0.0199, 0.0647], ["Se", 0.9863, 0.6876, 0.002], ["Se", 0.9854, 0.6876, 0.1286], ["W", 0.1524, 0.1877, 0.0654], ["Se", 0.8195, 0.8548, 0.0018], ["Se", 0.8185, 0.8535, 0.1282], ["W", 0.3189, 0.5207, 0.0655], ["Se", 0.986, 0.1882, 0.0024], ["Se", 0.9857, 0.1867, 0.1289], ["W", 0.4854, 0.8536, 0.0651], ["Se", 0.1512, 0.5199, 0.0032], ["Se", 0.1526, 0.521, 0.1291], ["W", 0.4859, 0.3541, 0.0649], ["Se", 0.1519, 0.0208, 0.0021], ["Se", 0.1525, 0.0203, 0.1281], ["W", 0.6522, 0.6881, 0.0645], ["Se", 0.3185, 0.3544, 0.0021], ["Se", 0.3198, 0.3541, 0.1283], ["W", 0.8193, 0.0209, 0.0653], ["Se", 0.4842, 0.6867, 0.0018], ["Se", 0.4862, 0.6876, 0.1283], ["W", 0.6514, 0.1859, 0.0652], ["Se", 0.3182, 0.8528, 0.0019], ["Se", 0.3193, 0.8543, 0.1284], ["W", 0.8194, 0.522, 0.0652], ["Se", 0.4855, 0.1869, 0.0018], ["Se", 0.4847, 0.186, 0.1275], ["W", 0.9854, 0.8536, 0.0651], ["Se", 0.6526, 0.5211, 0.0016], ["Se", 0.6528, 0.5226, 0.1272], ["W", 0.9857, 0.3535, 0.0662], ["Se", 0.6524, 0.0201, 0.002], ["Se", 0.6521, 0.02, 0.1283], ["O", 0.769, 0.8031, 0.4928], ["O", 0.0272, 0.5224, 0.6896], ["Nb", 0.9826, 0.7932, 0.3884], ["Nb", 0.5664, 0.8927, 0.7306], ["O", 0.0504, 0.9322, 0.667], ["Al", 0.2528, 0.8974, 0.3069], ["Al", 0.121, 0.5211, 0.5202], ["O", 0.7673, 0.6864, 0.3849], ["O", 0.3621, 0.3216, 0.5427], ["Al", 0.4872, 0.2174, 0.335], ["O", 0.86, 0.232, 0.5207], ["O", 0.8794, 0.7741, 0.8192], ["O", 0.1601, 0.1948, 0.4662], ["O", 0.934, 0.3533, 0.3196], ["O", 0.7319, 0.8806, 0.3366], ["Al", 0.8935, 0.2445, 0.4533], ["O", 0.1426, 0.8405, 0.3601], ["Nb", 0.8166, 0.8835, 0.7764], ["O", 0.7336, 0.5185, 0.473], ["O", 0.8145, 0.7834, 0.7216], ["Nb", 0.0721, 0.4302, 0.7345], ["Nb", 0.9816, 0.6915, 0.8084], ["O", 0.6579, 0.6134, 0.2815], ["O", 0.8172, 0.8559, 0.615], ["O", 0.8634, 0.6352, 0.6544], ["O", 0.9269, 0.8086, 0.3154], ["O", 0.2987, 0.6094, 0.5281], ["O", 0.8538, 0.3613, 0.4188], ["Nb", 0.6879, 0.4868, 0.4057], ["O", 0.2271, 0.339, 0.3643], ["O", 0.9114, 0.3381, 0.8872], ["Nb", 0.7015, 0.2744, 0.7529], ["Nb", 0.3248, 0.8786, 0.6019], ["O", 0.059, 0.216, 0.7219], ["O", 0.1974, 0.8184, 0.5517], ["O", 0.2756, 0.027, 0.7371], ["O", 0.393, 0.8536, 0.7476], ["O", 0.7886, 0.0033, 0.723], ["Nb", 0.4287, 0.6239, 0.4834], ["O", 0.8193, 0.5117, 0.2324], ["Nb", 0.9149, 0.2959, 0.585], ["O", 0.1847, 0.8398, 0.8082], ["O", 0.7296, 0.9525, 0.5477], ["O", 0.1048, 0.315, 0.5518], ["O", 0.5968, 0.2867, 0.3901], ["O", 0.2509, 0.2499, 0.8], ["O", 0.3993, 0.1226, 0.8286], ["O", 0.1615, 0.1618, 0.6175], ["Al", 0.7422, 0.6399, 0.5149], ["O", 0.5719, 0.8896, 0.6605], ["O", 0.6333, 0.2605, 0.2943], ["O", 0.2989, 0.7711, 0.2993], ["O", 0.7548, 0.4068, 0.694], ["Nb", 0.0747, 0.4795, 0.8538], ["Nb", 0.4841, 0.4685, 0.5857], ["Nb", 0.7698, 0.2955, 0.3465], ["Al", 0.1648, 0.3321, 0.4286], ["O", 0.9614, 0.9681, 0.4029], ["O", 0.1211, 0.567, 0.7838], ["O", 0.5468, 0.3104, 0.7566], ["O", 0.4695, 0.3576, 0.3178], ["O", 0.3073, 0.7054, 0.6307], ["O", 0.0716, 0.873, 0.4591], ["Al", 0.0569, 0.7604, 0.5103], ["O", 0.9701, 0.1351, 0.314], ["O", 0.0663, 0.6199, 0.4858], ["O", 0.0515, 0.7402, 0.7362], ["O", 0.9625, 0.0385, 0.8032], ["O", 0.0109, 0.6131, 0.865], ["O", 0.7851, 0.1275, 0.6302], ["O", 0.8738, 0.281, 0.7299], ["Al", 0.6992, 0.9125, 0.4829], ["Nb", 0.3639, 0.1991, 0.7702], ["Al", 0.0702, 0.3107, 0.33], ["O", 0.6091, 0.0982, 0.7343], ["O", 0.2545, 0.8812, 0.6699], ["O", 0.5421, 0.5752, 0.518], ["O", 0.5307, 0.3604, 0.2205], ["Al", 0.0466, 0.016, 0.4613], ["Nb", 0.8516, 0.0428, 0.3658], ["O", 0.2374, 0.464, 0.7037], ["Al", 0.9193, 0.5821, 0.7092], ["O", 0.7203, 0.2587, 0.8216], ["O", 0.2175, 0.5331, 0.889], ["O", 0.024, 0.4805, 0.5754], ["O", 0.766, 0.4826, 0.3363], ["Nb", 0.2295, 0.0498, 0.6633], ["O", 0.9124, 0.7426, 0.5408], ["O", 0.8594, 0.5296, 0.7733], ["Al", 0.6563, 0.9729, 0.6033], ["O", 0.023, 0.2857, 0.6438], ["Al", 0.7497, 0.7413, 0.3243], ["O", 0.5259, 0.482, 0.4057], ["Al", 0.8878, 0.1577, 0.6885], ["O", 0.0583, 0.3347, 0.8061], ["Al", 0.8812, 0.8008, 0.6607], ["Al", 0.4063, 0.4429, 0.3553], ["O", 0.1736, 0.4562, 0.2888], ["Nb", 0.2664, 0.609, 0.3273], ["O", 0.5255, 0.6417, 0.6129], ["Al", 0.8579, 0.8845, 0.5523], ["Al", 0.0162, 0.5228, 0.4271], ["O", 0.1321, 0.8729, 0.2603], ["O", 0.5347, 0.3748, 0.6345], ["O", 0.9394, 0.6194, 0.4064], ["Nb", 0.662, 0.4543, 0.271], ["O", 0.3271, 0.0559, 0.6049], ["O", 0.9975, 0.2408, 0.3993], ["O", 0.3242, 0.4277, 0.628], ["O", 0.4849, 0.6875, 0.718], ["O", 0.7639, 0.3368, 0.5942], ["O", 0.5335, 0.8008, 0.4611], ["O", 0.3696, 0.0583, 0.3223], ["O", 0.319, 0.486, 0.4425], ["O", 0.7315, 0.119, 0.3584], ["O", 0.499, 0.9523, 0.5783], ["O", 0.292, 0.227, 0.6979], ["O", 0.642, 0.8481, 0.7915], ["O", 0.0156, 0.0207, 0.5284], ["Al", 0.2358, 0.8511, 0.7401], ["O", 0.4236, 0.6029, 0.341], ["Nb", 0.1714, 0.2061, 0.5477], ["Nb", 0.7241, 0.4505, 0.6275], ["O", 0.0687, 0.406, 0.4664], ["O", 0.1512, 0.5661, 0.3831], ["Al", 0.0818, 0.2011, 0.7876], ["Nb", 0.3881, 0.6177, 0.6601], ["O", 0.6869, 0.5447, 0.5738], ["O", 0.7997, 0.0559, 0.4447], ["Al", 0.1857, 0.2949, 0.6679], ["H", 0.0011, 0.8394, 0.2886], ["H", 0.9149, 0.5723, 0.2367], ["H", 0.1502, 0.9232, 0.2295], ["H", 0.4401, 0.2855, 0.2247], ["H", 0.2443, 0.8828, 0.8363], ["H", 0.4871, 0.1373, 0.8385], ["H", 0.888, 0.3384, 0.9224], ["H", 0.7882, 0.2881, 0.8501]]}, "definitions": "The barrier for holes is the channel's valence edge less the insulator's, and that for electrons is the insulator's conduction edge less the channel's. By our own rule, the glass's valence edge passes over one filled level for every 20 anions, which in oxides usually puts it 0.2 to 0.7 eV under the highest, and with nitrogen can put it further. Its conduction edge passes over up to as many empty levels that are spread over fewer than ten atoms.", "run_times": ["r²SCAN and HSE06 on the channel in our DFT code, 2 runs (3 to 12 atoms): 24 to 45 s each on 16 vCPUs (AMD EPYC, Intel Xeon).", "melt, quench and vibrations of the glass with PET-MAD, 6 runs (108 atoms): 1,263 to 2,820 s each on 4 vCPUs (AMD EPYC, Intel Xeon).", "r²SCAN relaxation of the glass in our DFT code, 6 runs (108 atoms): 169 to 514 s each on 16 vCPUs (AMD EPYC, Intel Xeon).", "levels of the glass in our DFT code, once with HSE06 and twice with dielectric-dependent PBE0, 6 runs (108 atoms): 266 to 486 s each on 16 vCPUs (AMD EPYC, Intel Xeon).", "melt and quench of the film with PET-MAD, 16 runs (138 atoms): 1,612 to 2,773 s each on 4 vCPUs (AMD EPYC).", "relaxation of the sheet on the film with PET-MAD and D3, 16 runs (174 atoms): 408 to 718 s each on 4 vCPUs (AMD EPYC).", "r²SCAN+rVV10 relaxation of the stack in our DFT code, 16 runs (174 atoms): 78 to 182 s each on 16 vCPUs (AMD EPYC)."]}